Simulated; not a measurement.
{"formula": "PdO2", "space_group": "R-3m", "property": "one free layer's structure and bands, and the energy to peel it off the crystal", "method": {"name": "r²SCAN+rVV10, with HSE06 for the gap that is marked so", "program": "dft", "known_error": "In our tests its exfoliation energies lay within the wide scatter of measurements for three crystals and 35% under the one measurement for a fourth, the gaps of 11 monolayers were on average a fifth narrower than tunnelling spectra give on a substrate (which itself narrows them), and the ionisation energies of three dichalcogenides were within 0.15 eV of the usual values on a substrate, so that with the narrow gaps their affinities came out 0.4 to 0.6 eV too large, while wide-gap BN's ionisation energy was 1.5 eV too small. Those tests were all without HSE06."}, "notes": ["Here k is in the reciprocal vectors of the layer's cell.", "The layer's values leave out spin–orbit coupling.", "The shortest contact between the crystal's layers is O–O.", "The layer was relaxed with about 14 Å of vacuum between its images, keeping its symmetry, and wasn't tested for distortions or unstable vibrations. Its cell is converged to about 0.3% by its stress, with any steps made between relaxations in fixed cells.", "The space group and the ground state are the bulk crystal's, as are the sizes of the errors in the later notes, though their warnings about the method hold for the layer too.", "The remaining notes are on the crystal's structure and ground state.", "In our tests on compounds of Rh, Ir, Pd, Pt or Au with oxygen or a halogen, the gap in r²SCAN+rVV10 was typically 30 to 50% narrower than HSE06's, which may itself be too wide."], "caution": "Some of these results are doubtful; see the notes after them.", "structure": {"free_layer": {"layer_group_in_its_standard_setting": "p-3m1", "cell": {"a": 3.036, "b": 3.036, "gamma": 120.0}, "columns": ["element", "x", "y", "height_Å"], "atoms": [["Pd", 0.0, 0.0, 0.0], ["O", 0.6667, 0.3333, -0.979], ["O", 0.3333, 0.6667, 0.979]], "relaxed_in": "r²SCAN+rVV10"}, "bulk_crystal": {"cell": {"a": 3.036, "c": 14.631}, "sites": [["Pd", "3a", 0, 0, 0], ["O", "6c", 0, 0, 0.4002]], "relaxed_in": "r²SCAN+rVV10", "starting_structure": "a calculated one from the Alexandria database"}}, "values": {"exfoliation_energy_meV_per_Å2": 13.3, "exfoliation_energy_meV_per_atom": 35, "exfoliation_energy_from_a_better_stacking_meV_per_Å2": 26.6, "layer_band_gap_eV": 1.78, "layer_gap_is_direct": false, "layer_least_direct_gap_eV": 2.2, "layer_valence_top_at": "a point near k = (0.06, 0.03)", "layer_conduction_bottom_at": "a point 0.6 of the way from Γ to M", "layer_band_gap_hse06_eV": 3.17, "layer_ionisation_energy_eV": 7.93, "layer_electron_affinity_eV": 6.15, "layer_magnetic_order": "none", "layer_thickness_between_outermost_nuclei_Å": 1.96, "layer_strain_when_freed_percent": 0.0, "layer_spacing_in_the_crystal_Å": 4.88, "shortest_contact_between_layers_Å": 2.92}, "ground_state": {"method": "r²SCAN+rVV10", "program": "dft", "energy_above_hull_meV_per_atom": 68, "magnetic_order": "none"}, "notes_on_the_results": {"notes": ["By an estimate from runs of rigid layers, the crystal would gain 13.3 meV/Å² by sliding its layers to another stacking.", "Where the edges lie is less sure than the gap, since other valleys may come close.", "In HSE06, by the DFT code, at the same positions and without spin–orbit coupling, the layer's gap is 3.17 eV, indirect by 0.38 eV. The crystal's gap in HSE06 is 2.73 eV.", "The remaining notes are on the crystal's structure and ground state.", "The crystal lies 68 meV per atom above another structure of this formula, one built by analogy with a form of PtO₂, in space group Pnnm."]}, "run_times": {"this_property": ["r²SCAN+rVV10 single point, 23 runs (3 atoms): from 3 s to 15 s (both of those: 384 k-points) on 4 vCPUs, summing to 3.2 min.", "r²SCAN+rVV10 relaxation in a fixed cell, 2 runs (3 atoms, 64 k-points, cell with vacuum): 6 s (2 steps) and 12 s (4 steps) on 4 vCPUs (Intel Xeon).", "r²SCAN+rVV10 single point with band energies, 3 runs (3 atoms, 64 k-points, cell with vacuum): from 4 s (bands at 35 k-points) to 5 s (bands at 72 k-points) on 4 vCPUs, summing to 13 s.", "HSE06 single point with band energies, 2 runs (3 atoms, bands at 4 k-points): 7 s (392 k-points) and 11 s (128 k-points, cell with vacuum) on 16 vCPUs (AMD EPYC).", "Together these used 20 vCPU-minutes."]}}